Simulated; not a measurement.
{"step": "CH3CCH* → CH3CC* + H*", "face": "θ-CuAl₂(001)", "about": "Part of a network of reactions for the thermal atomic layer deposition of CuAl2 on itself. The slab was cut from the crystal at rev-vdW-DF2's lattice (a = 6.044, c = 4.870 Å), and is 7.1 Å thick, with its lowest 55% of atoms held and Al outermost. In rev-vdW-DF2 it had the lowest surface energy of 29 endings of 9 low-index faces that aren't polar, each in its smallest cell, at chemical potentials midway between those of the film's equilibria with its two neighbouring solids. In rev-vdW-DF2's tests of this slab with Cl, CO and an adatom, a finer k-mesh than the energies' moved an energy of adsorption by up to 0.07 eV (5.8%), a wider cell (where the site was the same) by 0.02 eV (1.8%), and more held layers by 0.10 eV (8.0%), where the percentages are of those energies' mean size. The film is taken to be this form of the crystal, though it may grow in another, or be amorphous.", "method": "Plane-wave PAW DFT in our DFT code. rev-vdW-DF2 made the structures and vibrations, from starts that learned potentials proposed, and r²SCAN+rVV10, optB88-vdW and RPBE are single points on those structures. optB88-vdW is close kin to rev-vdW-DF2, so their agreement shows little, and RPBE has no dispersion, so it binds large fragments too weakly. A star marks what is adsorbed. Each fragment is alone in its cell on a clean face, where a film that grows is crowded and rough. Energies are electronic, with no zero-point energy unless they say so. The slab is Al64Cu24, with its lowest 48 atoms held, in a cell of 1.46 nm² by 25 Å, with a dipole correction. Its k-mesh is 3×3 for structures and 3×3 for energies, which are extrapolated from a Gaussian smearing of 0.2 eV. Each energy had a search for lower electronic states. rev-vdW-DF2's also tested for a magnet, and the other methods have spin only where it found one. Wavenumbers are with the slab held still, so by the reduced mass the stretch of a bond to one of its atoms is too low, by up to about half where that atom is much the lighter. Reactants and products are each at their lowest found, and apart, from runs that aren't among those timed here. Free molecules and solids were relaxed in rev-vdW-DF2 too, in cells and meshes of their own, and each method has one cutoff for them and the slab. Atoms count as bonded within 1.22 times the sum of their covalent radii plus 0.1 Å, and hollows of different stacking aren't told apart.", "search": "The learned potential PET-MAD began 18 scans and 40 guesses with the bonds half made, and refined the lowest, which it also tried at 24 other places. Another learned potential climbed from 32 copies of the lowest tops. DFT tried 2 of the lowest paths, and a lower one may exist. Moves between sites and conformers are taken to be faster than the step. One calculator jumped between all these structures, which is the likely cause of any warning on its trajectory's energy.", "known_errors": ["Against 15 barriers of small molecules on Ru, Rh, Ir and NiAl, derived from measurements (three are those of functionals that match molecular beams, one of them RPBE), the mean absolute error was 0.41 eV (46% of the mean size) in rev-vdW-DF2, 0.50 (55%) in r²SCAN+rVV10, 0.35 (39%) in optB88-vdW and 0.16 (18%) in RPBE. On average rev-vdW-DF2 put the 7 from the gas 0.56 eV (77%) too low, the 5 splittings on the surface 0.29 eV (31%) too low and the 3 recombinations 0.28 eV (22%) too high. In rev-vdW-DF2, 29 differences between them of over 0.2 eV (0.87 on average) were 58% off, and 86% had the right sign. So rev-vdW-DF2 missed our pass mark (0.2 eV and 25%, with differences under 50% off and 85% right in sign). RPBE met it. Trends between faces are barely tested. No measured case had a halogen, a precursor or a large ligand, or was on Mo or a silicide.", "A random 162 steps were searched again on PET-MAD alone, about three times as hard and from another seed. In rev-vdW-DF2 its top was over 0.1 eV lower (about 14% of a typical barrier) in 24, and that much higher in 11. Only 10 of the lower ones were converged saddles that lead to the products, and those were at most 0.5 eV lower.", "As a test of the program alone, VASP made r²SCAN+rVV10 single points on the same structures for 1099 steps of smaller fragments without spin. Its barriers differed from our DFT code's by a mean 0.004 eV (0.6% of their mean size), and by at most 0.03."], "outcome": "The top is a saddle that was converged on DFT's forces, with a negative curvature along its mode. DFT relaxations from its two sides gave the structures before and after it. Those could stop at 0.05 eV/Å, so either may be a shelf and no true minimum.", "top_above_the_reactants_eV": {"rev-vdW-DF2": 1.56, "r²SCAN+rVV10": 1.73, "optB88-vdW": 1.54, "RPBE": 1.63, "range": "0.19 eV, 12% of their mean size (0.19 eV without RPBE)"}, "top_above_the_free_molecule_eV": {"rev-vdW-DF2": -0.65, "r²SCAN+rVV10": -0.72, "optB88-vdW": -0.71, "RPBE": 0.04, "range": "0.76 eV, 143% of their mean size (0.07 eV without RPBE)", "signs": "differ, but only by RPBE's"}, "reaction_energy_eV": {"rev-vdW-DF2": 0.93, "r²SCAN+rVV10": 1.17, "optB88-vdW": 0.83, "RPBE": 0.95, "range": "0.34 eV, 35% of their mean size (0.34 eV without RPBE)", "signs": "agree"}, "rates": {"about": "By transition-state theory, at kT/h over the highest in free energy of the top and the two sides, with no tunnelling, diffusion or count of equivalent paths. Where two fragments meet, a constant is per site, and is to be multiplied by both coverages. The adsorbate's atoms vibrate harmonically on a rigid slab, with imaginary modes and those under 50 cm⁻¹ raised to that, which understates the entropy of what is loosely bound.", "°C": [200, 300, 400], "forward": {"rev-vdW-DF2_zero_point_change_to_the_top_eV": -0.19, "rev-vdW-DF2_prefactor_over_the_top_at_300_°C_per_s": "1.4e+13", "log10_rate_constant_per_s": {"rev-vdW-DF2": [-1.5, 1.1, 3.0], "r²SCAN+rVV10": [-3.3, -0.3, 1.8], "optB88-vdW": [-1.3, 1.3, 3.2], "RPBE": [-2.2, 0.6, 2.5], "range": [2.0, 1.6, 1.4], "range_without_RPBE": [2.0, 1.6, 1.4]}}, "backward": {"rev-vdW-DF2_zero_point_change_to_the_top_eV": -0.06, "rev-vdW-DF2_prefactor_over_the_top_at_300_°C_per_s": "1.7e+13", "log10_rate_constant_per_s": {"rev-vdW-DF2": [7.0, 8.2, 9.0], "r²SCAN+rVV10": [7.8, 8.8, 9.5], "optB88-vdW": [6.3, 7.5, 8.4], "RPBE": [6.6, 7.8, 8.6], "range": [1.5, 1.3, 1.1], "range_without_RPBE": [1.5, 1.3, 1.1]}}, "from_the_gas": {"about": "Of an ideal gas that is trapped at every collision, and then either leaves or takes this step, on 15 sites a nm².", "collisions_per_site_and_s_at_10_Pa": [13000.0, 12000.0, 11000.0], "log10_chance_per_collision": {"rev-vdW-DF2": [0.0, 0.0, 0.0], "r²SCAN+rVV10": [0.0, 0.0, 0.0], "optB88-vdW": [0.0, 0.0, 0.0], "RPBE": [-3.0, -3.0, -3.0], "range": [3.0, 3.0, 3.0], "range_without_RPBE": [0.0, 0.0, 0.0]}}}, "in_rev-vdW-DF2": {"apart": {"CH3CCH*": "C to 2 Al; C to 1 Al", "CH3CC*": "C to 3 Al; C to 2 Al", "H*": "H to 1 Al"}, "along_the_path": {"before": {"eV_against_the_top_on_the_structures_mesh": -1.56, "parting_C1–H2_Å": 1.11, "bonded": "C to 2 Al (×2)"}, "top": {"eV_against_the_top_on_the_structures_mesh": 0.0, "parting_C1–H2_Å": 1.87, "bonded": "C to 2 Al (×2); H to 1 Al"}, "after": {"eV_against_the_top_on_the_structures_mesh": -0.14, "parting_C1–H2_Å": 2.81, "bonded": "C to 3 Al; H to 1 Al; C to 2 Al"}}, "at_the_top": {"bonds_to_the_slab_Å": {"C1–Al(s)": [1.94, 2.18], "H2–Al(s)": [1.73], "C3–Al(s)": [2.15, 2.34]}, "own_bonds_Å": {"C1–C3": 1.33, "C3–C4": 1.49, "C4–H5": 1.1, "C4–H6": 1.1, "C4–H7": 1.1}, "bader_charge_e": -2.13, "bader_charges_e": {"C1": -1.03, "H2": -0.54, "C3": -0.68, "C4": 0.04, "H5": 0.04, "H6": 0.01, "H7": 0.03}, "work_function_eV": {"clean": 4.06, "with_it": 3.92}, "largest_move_of_a_slab_atom_Å": 0.51, "wavenumbers_cm-1": "631i 86 131 142 234 261 287 325 502 566 898 960 1021 1179 1335 1406 1420 1523 2914 2976 2997", "structure_Å": "C1 0.00 0.00 1.36; H2 1.53 -1.04 1.64; C3 -0.09 1.26 1.77; C4 0.41 2.02 2.95; H5 -0.34 1.96 3.75; H6 0.56 3.09 2.72; H7 1.35 1.59 3.33; Al(s) -0.85 -1.22 0.11; Al(s) 1.25 0.98 -0.13; Al(s) 2.33 -1.83 0.32; Al(s) -1.47 2.01 0.29"}}, "notes": ["No barrier was sought between the gas and its adsorbed state."], "doubts": ["Some of these results are doubtful; see the notes after them."], "notes_on_the_results": {"doubts": ["CH3CC* moves distant atoms of the slab by up to 0.53 Å, so its energy may include a change of the face itself."]}, "run_times": ["a search for a fragment's poses with the learned potential PET-MAD (95 atoms): 435 s on 16 vCPUs (AMD EPYC).", "a search for a step's saddles with the learned potential PET-MAD (95 atoms): 418 s on 16 vCPUs (AMD EPYC).", "rev-vdW-DF2 search for a saddle and its ends in our DFT code, with the learned potential PET-MAD choosing the steps (95 atoms): 1,230 s on 16 vCPUs (AMD EPYC).", "rev-vdW-DF2 relaxation of a slab in our DFT code (88 atoms): 45 s on 16 vCPUs (AMD EPYC).", "rev-vdW-DF2 single point on a slab in our DFT code, with a search for lower electronic states, 3 runs (88 to 95 atoms): 29 to 314 s each on 16 vCPUs (AMD EPYC).", "r²SCAN+rVV10 single point on a slab in our DFT code, with a search for lower electronic states, 2 runs (88 to 95 atoms): 112 to 236 s each on 16 vCPUs (AMD EPYC).", "optB88-vdW single point on a slab in our DFT code, with a search for lower electronic states, 2 runs (88 to 95 atoms): 32 to 72 s each on 16 vCPUs (AMD EPYC).", "RPBE single point on a slab in our DFT code, with a search for lower electronic states, 2 runs (88 to 95 atoms): 34 to 61 s each on 16 vCPUs (AMD EPYC).", "searches for saddles and their ends with a learned potential, and not DFT (95 atoms): 22 s on one shared H100.", "rev-vdW-DF2 force constants of an adsorbate by finite differences in our DFT code, 2 runs (95 atoms): 458 to 479 s each on 16 vCPUs (AMD EPYC)."]}